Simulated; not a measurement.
{"formula": "Sr3Pd4Al4", "space_group": "Immm", "property": "plasma frequency and Fermi velocity", "method": {"name": "r²SCAN", "program": "The DFT code and BoltzTraP2 26.3.1", "known_error": "In our tests on 28 metals, its plasma frequencies missed the measured ones by 13% in the median and were mostly too high, most of all in the magnets Fe and FeSn, at 1.7 and 2.6 times the measured."}, "notes": ["BoltzTraP2 interpolated the bands from 1104 irreducible k-points. The sums over the Fermi surface are at 300 K, without spin–orbit coupling. The plasma frequency is Drude's, unscreened. All electrons are taken to have one mean free path λ, which isn't calculated. Correlations that make electrons heavier are left out."], "structure": {"cell": {"a": 4.323, "b": 7.436, "c": 14.39}, "sites": [["Sr", "2a", 0, 0, 0], ["Sr", "4j", 0.5, 0, 0.3832], ["Pd", "4h", 0, 0.2104, 0.5], ["Pd", "4i", 0, 0, 0.2184], ["Al", "8l", 0, 0.3089, 0.3193]], "relaxed_in": "r²SCAN", "starting_structure": "a calculated one from the Alexandria database"}, "values": {"plasma_frequency_eV": 3.83, "rms_fermi_velocity_1e5_m_per_s": 5.75, "resistivity_times_mean_free_path_1e-16_ohm_m2": 20.4, "lowest_plasma_frequency_eV": 3.13, "highest_plasma_frequency_eV": 4.35, "resistivity_times_mean_free_path_along_best_axis_1e-16_ohm_m2": 15.4, "resistivity_times_mean_free_path_along_worst_axis_1e-16_ohm_m2": 31.6}, "ground_state": {"method": "r²SCAN", "program": "dft", "energy_above_hull_meV_per_atom": 52, "magnetic_order": "none"}, "notes_on_the_results": {"notes": ["The plasma frequency is 4.35 eV along a, 3.92 along c and 3.13 along b, with a root mean square of 3.83. On their own k-mesh, these sums have 0.36 states per eV and atom at the Fermi level.", "The resistivity times λ is 15.4 × 10⁻¹⁶ Ω m² along a, 19.6 along c and 31.6 along b, with a harmonic mean of 20.4."]}, "run_times": {"this_property": ["r²SCAN single point with band energies, 7 runs (11 atoms, 192 k-points): from 10 s (bands at 77 k-points) to 31 s (bands at 1,104 k-points) on 16 vCPUs (AMD EPYC), summing to 2.0 min.", "BoltzTraP2, band interpolation and Boltzmann transport, 4 runs (11 atoms, 5 bands): from 5 s (77 irreducible k-points) to 10 s (1,104 irreducible k-points) on 4 vCPUs (AMD EPYC), summing to 30 s.", "Together these used 34 vCPU-minutes."]}}